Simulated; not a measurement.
{"formula": "BaHgSe2", "space_group": "Pmc2_1", "property": "relaxed structure and ground state", "method": {"name": "revPBE", "program": "dft", "in_general": "The crystal is relaxed with density functional theory in a plane-wave PAW code, using revPBE, a GGA functional, with spin. DFT starts from a learned potential's guess (PET-MAD or PET-OMat) where that lies near the starting structure, and from the starting structure too where the guess goes far. A few collinear magnetic orders are tried wherever a moment survives, and the relaxation keeps the starting symmetry unless such an order lowers it. All this is at 0 K, for perfectly ordered crystals, without zero-point energy, spin–orbit coupling, a Hubbard U or long-range dispersion forces."}, "structure": {"cell": {"a": 4.486, "b": 15.378, "c": 7.832}, "sites": [["Ba", "2a", 0, 0.1001, 0], ["Ba", "2a", 0, 0.3892, 0.3293], ["Hg", "2b", 0.5, 0.1429, 0.5053], ["Hg", "2b", 0.5, 0.354, 0.8453], ["Se", "2a", 0, 0.2229, 0.6175], ["Se", "2b", 0.5, 0.0175, 0.2775], ["Se", "2b", 0.5, 0.2622, 0.1099], ["Se", "2b", 0.5, 0.4696, 0.619]], "relaxed_in": "revPBE", "starting_structure": "a measured one from the Crystallography Open Database", "before_relaxation": {"space_group": "Pmc2_1", "cell": {"a": 4.358, "b": 14.881, "c": 7.59}, "sites": [["Ba", "2a", 0, 0.1017, 0], ["Ba", "2a", 0, 0.3917, 0.322], ["Hg", "2b", 0.5, 0.1423, 0.5058], ["Hg", "2b", 0.5, 0.3504, 0.8371], ["Se", "2a", 0, 0.2247, 0.6183], ["Se", "2b", 0.5, 0.0166, 0.2766], ["Se", "2b", 0.5, 0.2608, 0.1106], ["Se", "2b", 0.5, 0.4703, 0.612]]}}, "values": {"volume_Å3_per_atom": 33.77, "density_g_per_cm3": 6.1, "formation_energy_eV_per_atom": -1.096, "band_gap_eV": 0.99, "least_direct_gap_eV": 1.02, "magnetic_order": "none"}, "measured": ["Measured at 153 K: a = 4.358 Å, b = 14.881 Å and c = 7.590 Å (Li et al., Journal of the American Chemical Society, 2016; COD 4125072). The relaxed volume is 9.8% larger. In the measured cell, the relaxed fractional coordinates put every atom within 0.07 Å of its measured place."], "notes_on_the_results": {"notes": ["Relaxed BaHgSe₂: space group Pmc2_1, 16 atoms in the primitive cell, 33.77 Å³ per atom, 6.10 g/cm³", "Neighbours: Ba1 has 7 Se (4 at 3.37, 2 at 3.46 and 1 at 3.54 Å). Ba2 has 7 Se at 3.41 to 3.53 Å. Hg1 has 4 Se (1 at 2.63, 2 at 2.70 and 1 at 3.26 Å) [HgSe₃ trigonal plane; 1 more Se at 3.60 Å]. Hg2 has 2 Se at 2.51 Å (169° apart) [3 more Se at 3.46 to 3.50 Å]. Se1 has 2 Hg at 2.70 Å (112° apart) and 2 Ba at 3.41 and 3.54 Å. Se2 has 2 Hg at 2.63 and 3.26 Å and 4 Ba at 3.37 Å. Se3 and Se4 have 1 Hg at 2.51 Å and 4 Ba at 3.42 to 3.53 Å.", "Formation energy: −1.096 eV per atom, from bcc Ba (space group Im-3m), fcc Hg (space group Fm-3m; revPBE puts this form 1 meV per atom lower than α-Hg) and trigonal Se (space group P3_121).", "Magnetism: no moments survive from a start with parallel spins.", "Band gap (revPBE): 0.99 eV, indirect, from a point near k = (0.05, 0, 0) to the zone-boundary point k = (0, 0.5, 0). At their nearest, the two edges' k-points lie 0.21 Å⁻¹ apart. The least direct gap is 1.02 eV, at the zone-boundary point k = (0, 0.5, 0). Here k is in the reciprocal axes of the conventional cell."]}, "run_times": {"this_calculation": ["revPBE single point, 2 runs (16 atoms): 29 s (24 k-points, spin-polarised) and 36 s (80 k-points) on 4 vCPUs (AMD EPYC).", "revPBE relaxation (16 atoms, 24 k-points, 7 steps): 35 s on 4 vCPUs (AMD EPYC).", "revPBE single point with band energies (16 atoms, 40 k-points, bands at 70 k-points): 30 s on 16 vCPUs (AMD EPYC).", "revPBE single point with band energies, 2 runs (16 atoms, 40 k-points): 47 s (bands at 17 k-points) and 56 s (bands at 14 k-points) on 4 vCPUs (AMD EPYC).", "Together these used 22 vCPU-minutes."]}}